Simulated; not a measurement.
{"formula": "Sc3In", "space_group": "P6_3/mmc", "property": "the elastic constants, and the bulk, shear and Young's moduli, in HSE06", "method": {"name": "small strains in HSE06, starting from the crystal as relaxed in HSE06", "program": "dft", "run_in": "HSE06", "in_general": "The crystal is relaxed in HSE06, with D3 dispersion if its ground state is in HSE06+D3 or has layers, chains or molecules, and strained slightly along each independent direction, in its magnetic order. Each cell's atoms are relaxed on a coarse k-mesh, and r²SCAN's change of stress on a fine one corrects for that, except in magnetic, correlated or nearly gapless insulators. The moduli are Hill's means at 0 K. The DFT code relaxes the crystal and each strained cell's atoms, and gives the stresses. Our own scripts combine them and fit the constants.", "caveats": ["Those differ slightly, which adds to the error of any difference between the runs, and can by itself fail a check."]}, "caution": "Some of these results are doubtful; see the notes after them.", "structure": {"cell": {"a": 6.4, "c": 5.237}, "sites": [["Sc", "6h", 0.8308, 0.6616, 0.25], ["In", "2c", "1/3", "2/3", 0.25]], "relaxed_in": "HSE06", "starting_structure": "a measured one from the Crystallography Open Database"}, "values": {"bulk_modulus_in_HSE06_in_GPa": 69, "shear_modulus_in_HSE06_in_GPa": 45, "Young's_modulus_in_HSE06_in_GPa": 111}, "notes_on_the_results": {"notes": ["The DFT code strained the relaxed crystal in HSE06. Its largest moment is 0.43 μB. Its stresses are corrected for a coarse k-mesh by runs of r²SCAN. r²SCAN has next to no gap there, so that correction is rough. HSE06 is poor for d metals. In a magnetic alloy or element, HSE06 has several states of the d orbitals, and one of lower symmetry may lie below this one. In our tests in HSE06 one did in four of eight such metals, by 0.04 to 0.21 eV per atom.", "Elastic constants in GPa (atoms relaxed under strains of about 2%, x along a and y in the plane of a and b): C₁₁ = 125, C₁₂ = 47.0, C₁₃ = 34.0, C₃₃ = 138, C₄₄ = 48.6.", "A polycrystal, by Hill's mean: bulk modulus 68.6 GPa, shear modulus 45.0 GPa, Young's modulus 111 GPa, Poisson's ratio 0.23.", "With 150 k-points on the coarse mesh in place of 80, the bulk and shear moduli are 68.6 and 45.3 GPa, and single strains' stiffnesses move by up to 2%.", "Held at the hybrid's lattice and not its own, and with its atoms relaxed, r²SCAN gives a bulk modulus of 66.6 GPa and a shear modulus of 42.5 GPa."], "on_the_method": {"caveats": ["The DFT code strained the relaxed crystal in HSE06. Its largest moment is 0.43 μB. Its stresses are corrected for a coarse k-mesh by runs of r²SCAN.", "With 150 k-points on the coarse mesh in place of 80, the bulk and shear moduli are 68.6 and 45.3 GPa, and single strains' stiffnesses move by up to 2%.", "r²SCAN has next to no gap there, so that correction is rough. HSE06 is poor for d metals. In a magnetic alloy or element, HSE06 has several states of the d orbitals, and one of lower symmetry may lie below this one. In our tests in HSE06 one did in four of eight such metals, by 0.04 to 0.21 eV per atom."]}}, "run_times": {"this_calculation": ["r²SCAN relaxation in a fixed cell for the elastic constants, 5 runs (8 atoms, 1,573 k-points, spin-polarised): from 87 s (3 steps) to 10 min (4 steps) on 16 vCPUs, summing to 18 min.", "HSE06 relaxation in a fixed cell for the elastic constants, 5 runs (8 atoms, 80 k-points, spin-polarised): from 2.1 min (3 steps) to 14 min (6 steps) on 16 vCPUs (AMD EPYC), summing to 25 min.", "r²SCAN single point for the elastic constants, 9 runs (8 atoms, spin-polarised): from 6 s (80 k-points) to 21 s (150 k-points) on 4 vCPUs (AMD EPYC), summing to 1.9 min.", "r²SCAN single point for the elastic constants, 5 runs (8 atoms, 1,573 k-points, spin-polarised): 17 to 85 s each on 16 vCPUs (AMD EPYC), summing to 4.0 min.", "HSE06 single point for the elastic constants, 4 runs (8 atoms, 150 k-points, spin-polarised): 80 s to 6.7 min each on 16 vCPUs (AMD EPYC), summing to 14 min.", "Together these used 16 vCPU-hours."]}}